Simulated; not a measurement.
{"formula": "TlCeS2", "space_group": "R-3m", "property": "Bader charges", "method": {"name": "r²SCAN+rVV10, with Bader's analysis of the density", "program": "our DFT code", "known_error": "In our tests on over 100 crystals, our DFT code's and VASP's mean charges of an element differed by 0.01 e in the median, and by about 0.3 e at most, in perchlorates, where our DFT code's match a calculation with all the electrons."}, "notes": ["A Bader charge is not an oxidation state: in a salt it's usually smaller, and in an alloy it also counts how the atoms share the space.", "Our own script averages the atoms' charges, and gives any maximum of the density on a bond between two like atoms of a non-metal or metalloid to those atoms.", "The values leave out spin–orbit coupling.", "The remaining notes are on the crystal's structure and ground state.", "r²SCAN leaves the 4f electron of trivalent Ce at the Fermi level, which can make an insulator a metal. A partly filled 4f shell has several states in r²SCAN, and a calculation can end in one that is up to 0.1 eV per atom above the lowest.", "With spin–orbit coupling a gap in r²SCAN+rVV10 is usually too narrow, so it needn't be nearer the real one than the gap without.", "r²SCAN+rVV10 can choose the wrong magnetic order, or give one to a crystal that really has none."], "caution": "The crystal's structure or ground state is in some doubt; see the notes after the results.", "structure": {"cell": {"a": 4.197, "c": 22.131}, "sites": [["Tl", "3a", 0, 0, 0], ["Ce", "3b", 0, 0, 0.5], ["S", "6c", 0, 0, 0.2355]], "relaxed_in": "r²SCAN+rVV10", "starting_structure": "a calculated one from the Open Quantum Materials Database"}, "values": {"mean_charges_e": {"Tl": 0.6, "Ce": 1.87, "S": -1.23}, "mean_basin_volumes_Å3": {"Tl": 31.0, "Ce": 20.5, "S": 30.5}}, "ground_state": {"method": "r²SCAN+rVV10", "program": "our DFT code", "energy_above_hull_meV_per_atom": 0, "magnetic_order": "ferromagnetic", "kind_of_order_is_decided_in_this_method": false}, "notes_on_the_results": {"notes": ["The remaining notes are on the crystal's structure and ground state.", "The magnetic order is undecided, since the lowest states are too close to rank with confidence.", "Beside the open 4f shell of trivalent Ce, the gap in r²SCAN+rVV10 usually opens at the 4f levels, and one of this size was typically a third of HSE06's in our tests."]}, "run_times": {"this_property": ["Our DFT code, r²SCAN+rVV10 single point with Bader charges (4 atoms, 392 k-points, spin-polarised): 46 s on 4 vCPUs (Intel Xeon)."]}}